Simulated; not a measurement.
{"formula": "CaNi4Si2", "space_group": "P4_2/mnm", "property": "electric field gradients and quadrupole couplings", "method": {"name": "r²SCAN", "program": "our DFT code", "known_error": "In our tests on 74 crystals, 83 quadrupole couplings of various elements lay typically 10% from the measured ones, and within 25% four times in five, though small ones can be far off."}, "notes": ["The gradients are for atoms at rest. Vzz is the tensor's principal value of largest size. A coupling is the size of eQVzz/h, for the isotope's tabulated quadrupole moment Q (Stone, IAEA, INDC(NDS)-0833, 2021).", "The gradient at Ni is less sure than the known error says. In our repeats of gradients over 0.3 × 10²¹ V/m² that passed our other checks, our DFT code's and VASP's sizes differed by over a quarter at 17 of 48 sites of Ni and 12 of 44 of Ir, against 4% of all others."], "caution": "Some of these results are doubtful; see the notes after them.", "structure": {"cell": {"a": 7.163, "c": 3.6}, "sites": [["Ca", "2a", 0, 0, 0], ["Ni", "8i", 0.16, 0.583, 0], ["Si", "4f", 0.2745, 0.2745, 0]], "relaxed_in": "r²SCAN", "starting_structure": "a calculated one from the Alexandria database"}, "values": {"sites": {"Ca": {"Vzz_1e21_V_per_m2": -1.07, "asymmetry": 0.01, "Vzz_axis": "at right angles to c (towards a neighbouring Si)", "isotope": "43Ca", "quadrupole_coupling_size_MHz": 1.05, "highest_NQR_line_MHz": 0.225}, "Ni": {"Vzz_1e21_V_per_m2": -1.37, "asymmetry": 0.93, "isotope": "61Ni", "quadrupole_coupling_size_MHz": 5.38, "highest_NQR_line_MHz": 3.05}, "Si": {"Vzz_1e21_V_per_m2": 2.49, "asymmetry": 0.3}}}, "ground_state": {"method": "r²SCAN", "program": "our DFT code", "energy_above_hull_meV_per_atom": 41, "magnetic_order": "none"}, "notes_on_the_results": {"notes": ["Among the atoms of Ca, Vzz lies along 2 different directions.", "At Ni and Si, a coarser mesh of k-points may change the gradient by up to a quarter, or by 0.04 × 10²¹ V/m² where it is small.", "Where the asymmetry is near 1, Vzz's sign and axis say little."]}, "run_times": {"this_property": ["Our DFT code, r²SCAN single point with electric field gradients (14 atoms, 1,000 k-points): 21 s on 16 vCPUs (AMD EPYC).", "Our DFT code, r²SCAN single point with electric field gradients (14 atoms, 450 k-points): 26 s on 4 vCPUs (AMD EPYC).", "Together these used 7.3 vCPU-minutes."]}}